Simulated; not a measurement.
{"formula": "Ra3Fe3TaSi2O14", "space_group": "P321", "property": "magnetic ground state among collinear orders", "method": {"name": "r²SCAN+U (U = 2.5 eV on Fe)", "program": "dft", "known_error": "On oxides and halides with a U in our tests, it told rightly whether a magnet has a net moment or is an antiferromagnet in 158 of 184, missed measured ordered moments by 0.3 μB on average, and gave an order to 10 of 11 that really have none."}, "notes": ["The moments are spins alone, and a site's is that within a sphere whose radius is about 0.4 of its atom's shortest bond.", "A label such as O2 counts that element's sites, in the structure's order.", "The values with spin–orbit coupling rest on a further run, with no atom moved and the spins started along c. All the others leave it out.", "Nearly all the compounds of Ra from which the hull is built are copies of like elements' compounds, so a missing competing phase is likelier than usual.", "In our tests on oxides, the gap in r²SCAN with a U missed measured ones by 0.5 eV on average, and was about as often too wide as too narrow."], "caution": "Some of these results are doubtful; see the notes after them.", "values": {"magnetic_order": "ferrimagnetic", "kind_of_order_is_decided_in_this_method": false, "net_moment_μB_per_formula_unit": 5.0, "magnetisation_T": 0.17, "site_moments_μB": {"Fe": [3.81, -3.8], "O2": [0.15, -0.14], "O3": [0.11, -0.1]}, "with_spin_orbit": {"sizes_of_spin_moments_μB": {"Fe": 3.8, "O": {"from": 0.0, "to": 0.15}}, "net_spin_moment_μB_per_formula_unit": 5.0}, "without_it_on_the_same_k_points": {"sizes_of_spin_moments_μB": {"Fe": 3.8, "O": {"from": 0.0, "to": 0.15}}, "net_spin_moment_μB_per_formula_unit": 5.0}, "list_of_orders": [{"order": "the ground state's order (spins opposed in 2/3 of the Fe–Fe pairs at 3.83 Å, none at 5.30 Å and 2/3 at 5.72 Å)", "energy_meV_per_magnetic_atom": -18.2}, {"order": "spins opposed in 2/3 of the Fe–Fe pairs at 3.83 Å, all at 5.30 Å and 2/3 at 5.72 Å", "energy_meV_per_magnetic_atom": -17.4}, {"order": "spins opposed in none of the Fe–Fe pairs at 3.83 Å, all at 5.30 Å and 2/3 at 5.72 Å", "energy_meV_per_magnetic_atom": -15.7}, {"order": "spins opposed in 2/3 of the Fe–Fe pairs at 3.83 Å, none at 5.30 Å and 1/3 at 5.72 Å", "energy_meV_per_magnetic_atom": -15.0}, {"order": "parallel spins", "energy_meV_per_magnetic_atom": 0}]}, "structure": {"cell": {"a": 8.709, "c": 5.3}, "sites": [["Ra", "3e", 0.4324, 0, 0], ["Fe", "3f", 0.7458, 0, 0.5], ["Ta", "1a", 0, 0, 0], ["Si", "2d", "1/3", "2/3", 0.5152], ["O", "2d", "1/3", "2/3", 0.214], ["O", "6g", 0.1077, 0.2131, 0.2214], ["O", "6g", 0.1803, 0.704, 0.6353]], "relaxed_in": "r²SCAN+U (U = 2.5 eV on Fe)", "starting_structure": "a guess, made by putting other elements into another crystal's structure, with its cell estimated from like compounds, by learned potentials and a fit to DFT's volumes"}, "ground_state": {"method": "r²SCAN+U", "program": "dft", "energy_above_hull_meV_per_atom": 0}, "notes_on_the_results": {"notes": ["By their coarse meshes of k-points, the list's energies can be several meV off.", "The magnetic order is undecided, since most of the net moment is that of Fe spins, alone or in chains or layers, on which the other spins' couplings largely cancel, and no order was obtained that differs only in that these alternate. The values are for the one that ends lowest. Spins are opposed in 2/3 of the Fe–Fe pairs at 3.83 Å and in none at 5.30 Å.", "This is the lowest state found from nine collinear starts. The list's distances and energies, per Fe, are from rougher runs with fewer k-points, on the structure relaxed from parallel spins. With the full k-points, and relaxed only where that promised a gain, this state lies 18.2 meV per Fe below parallel spins. Relaxing this order promised next to no gain, so its structure is the one to which the parallel start relaxed. The list leaves out further states, from −14.1 up.", "By our own fit to the orders' energies, the couplings compete. So a non-collinear order, which this search leaves out, is likely to be lower."]}}